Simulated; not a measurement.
{"what": "the N 1s, Al 2p and Ga 2p XPS lines at a defect", "defect": "interstitial H", "place": "4.8 Å into the Al₀.₂₅Ga₀.₇₅N from interface 2, the N face, (000-1), of Al₀.₂₅Ga₀.₇₅N under SiO₂", "stack": "SiO₂ on the polar faces of Al₀.₂₅Ga₀.₇₅N", "model": "The clean cell has 266 atoms and is 11.5 × 11.5 Å in the plane. It repeats 12 Å of Al₀.₂₅Ga₀.₇₅N and 13 Å of amorphous SiO₂, with no vacuum. In the plane the Al₀.₂₅Ga₀.₇₅N has r²SCAN's lattice constant of GaN (a = 3.184 Å). About a quarter of each plane's cations are Al, at random, but its band edges are an ordered alloy's. The film is one small, fully bonded network of about 2.3 g/cm³, which stands in for the glass. Interface 1 has nine Ga–O and three Al–O bonds to the film. Interface 2 has seven N–Si and four N–Ga bonds to the film, with four Ga atoms in the film beside it. Both faces' bonding was chosen by counting electrons, to fill every bond and to offset the crystal's polarisation. The cell has one threefold Al atom and three threefold O atoms. The cell began with the bonds of a model of SiO₂ on the polar faces of GaN. That is one of 48 networks that were annealed by switching bonds under a model of springs, with six H atoms on chosen sorts of site. The learned potential PET-MAD relaxed the lowest, and r²SCAN chose among eight for a low energy, a clean gap, a small field in the channel and a usual density. The cell was aged until 47 anneals and pushes with PET-MAD proposed nothing that r²SCAN put 0.01 eV lower. r²SCAN then relaxed its atoms and its period. A real interface has many local structures, and this is only one.", "method": "XPS binding energies by ΔSCF in VASP 6.6.1, with plane waves to 420 eV and PAW potentials, in the screened hybrid HSE06, the meta-GGA r²SCAN and the GGA PBEsol, each self-consistent. A binding energy is the total energy with one core electron taken from one atom, less the ground state's, with the atoms held. The valence electrons relax about the hole. The hole is spherical and has no spin, and the other core electrons are frozen, so there are no multiplets, spin–orbit splittings, satellites or widths. The structures were relaxed beforehand in our DFT code's HSE06. The runs have the one k-point (¼, ¼, ¼). The electron leaves the cell, and the hole's periodic images are removed by this study's own solution of Komsa and Pasquarello's model, with the layers' calculated optical permittivities. That leaves a lone hole at its nearest interface, with the thick layer on each side going on for ever, and with any layer of under 8.5 Å between them as it is. No layer has free carriers. The defect has the lowest form that a search found near its site, from starts that were built by rule or proposed by learned potentials. It's named as it was built, and its bonds show what it became. Only a few of the added and near atoms have a hole. Most near ones were picked for a bond to an added atom or for the largest change of their potential in our DFT code, so they aren't typical. Each charge has the spin that a search for lower electronic states found in our DFT code, and keeps it with the hole. Of the charges that stayed at the defect, those given are up to three that HSE06 has lowest as the Fermi level crosses the gap of Al₀.₂₅Ga₀.₇₅N, with the one at its top, and the neutral one of a bare O vacancy. None under −4 was tried, and those over +4 only for some impurities and added protons. The defect's own images are removed by that model too, with static permittivities, and its cell is lined up with the clean stack at the far atoms. The PAW files are Al_GW, Ga_d, H, N, O and Si_GW. VASP's warning from BRMIX comes once, as a charged cell's run starts from neutral atoms' densities, and is harmless there. Where mixing didn't settle, a run went on by direct minimisation, and any error from FEXCP is that first try's.", "known_errors": "Against measurements, this study's HSE06 values (r²SCAN's at metals) were off on average by 0.32 eV (28.4%) in 55 shifts of atoms at interfaces or defects (with the right sign in 50 of the 51 of 0.3 eV or more), 0.33 eV (12.1%) in 16 shifts between layers (with the right sign in 16 of the 16 of 0.3 eV or more) and 0.42 eV (42% of a typical shift of 1 eV) in 38 lines counted from another element's or from a metal's Fermi level. Our marks are 25% with nine right signs in ten for each of the first two groups, and 0.5 eV for the third. By those, the first misses. Without GeO₂'s values, whose miss led us to change Ge's PAW file, the first group was 0.29 eV (26.6%) off, and the first misses. 49 more measured values have no calculated one. A measured peak's assignment to a bonding is itself often inferred, and some were measured on another shell, as Ga's and Ge's 3d. Of the shifts in the first two groups, Ga's 6 were 0.39 eV (55%) off, too small. As a test of the frozen core, HSE06's shifts between gas molecules were set against all-electron ΔSCF in PySCF: N 1s was, on average over 5 shifts, 0.07 eV (2%) off; Al 2p was, on average over 2 shifts, 0.15 eV (12%) off; Ga 2p was, on average over 2 shifts, 0.08 eV (5%) too large. In r²SCAN, a cell of twice the area moved six shifts in three clean stacks by up to 0.04 eV (4% of a shift of 1 eV), and a 4 × 4 mesh of k-points by up to 0.01. A shift between two layers includes this model's interface dipole. Its error can only be judged from the band offsets, which have the functional's own error too. In our DFT code's HSE06 its barrier for holes from Al₀.₂₅Ga₀.₇₅N into amorphous SiO₂, at its (0001) face, is 2.27 eV (70%) under one laboratory's measurement. Over this study's defects the size checks average 0.02, 0.03 and 0.07 eV at charges 0, ±1 and ±2 (about 9, 3 and 6% of the initial-state changes), though far-reaching forms have none. At ±3 and ±4, where few have one, the correction for the defect's images averages 0.4 eV (25%). No higher charge has one, so those are the least sure. ", "conventions": "A shift is positive where the binding energy is higher, and counts from a layer's mean line in the clean stack: N 1s, Al 2p and Ga 2p from that of the Al₀.₂₅Ga₀.₇₅N. A mean line is that of the layer's regular inner atoms, with their mean initial state and the mean screening of up to three of them. A shift's initial-state part is that of the core's Kohn–Sham level in the ground state, and its final-state part is the rest, which comes from how the hole is screened. Each binding energy is calculated as a difference from the same line in a gas, and put on an absolute scale by the measured N 1s at 405.56 eV in NH₃ (as given in Huang, J. Chem. Theory Comput., 20, 7990, 2024) and Al 2p at 79.33 eV in Al(C₅H₇O₂)₃ (as given in Schaaf, Lawrence Berkeley Laboratory preprint LBL-4176, 1975, on an old scale that is probably about 0.2 eV low). A shift uses no measured value. The valence edge of Al₀.₂₅Ga₀.₇₅N is its bulk's, at the layer's middle in the clean stack, in each functional's own bands, and a crystal's includes spin–orbit coupling. Its distance from this cell's last filled level is our DFT code's, with r²SCAN's for PBEsol. A measurement from the Fermi level is higher by that level's height over the edge. An IAO charge is an atom's charge in our DFT code's intrinsic atomic orbitals, in HSE06, without the hole. Atoms keep their numbers in the clean stack. A depth counts from the plane that divides two layers, which an interface's own atoms can lie on either side of. Interface 1 is the metal face, (0001), of Al₀.₂₅Ga₀.₇₅N under SiO₂. Interface 2 is the N face, (000-1), of Al₀.₂₅Ga₀.₇₅N under SiO₂. Added atoms follow the last. A change is an atom's binding energy with the defect, less its own in the clean stack. Places in Å count from the defect's centre, with z across the layers. In the model of the images the defect is three Gaussian charges of either sign, at that centre and 4 Å above and below it, which add up to its own and are fitted to the far atoms' levels. A size check is what a cell of twice the area, relaxed again, would add to a line's initial-state part, going by the potential at that atom in our DFT code's HSE06. The values don't include it.", "mean_lines_of_the_clean_stack": [{"line": "Al 2p", "layer": "Al₀.₂₅Ga₀.₇₅N", "inner_atoms": 12, "of_which_a_hole_counts_in_the_mean": 1, "shift_eV": "the zero", "Al 2p binding energy from the valence edge of Al₀.₂₅Ga₀.₇₅N, eV": {"HSE06": 71.51, "r²SCAN": 72.07, "PBEsol": 72.4}, "standard_deviation_of_their_initial_state_shifts_in_PBEsol_eV": 0.14, "slope_of_the_layer's_initial_state_shifts_along_z_in_PBEsol_eV_per_nm": -0.15, "part of the line that is screening by the other layers, in the continuum model, eV": 0.05}, {"line": "Ga 2p", "layer": "Al₀.₂₅Ga₀.₇₅N", "inner_atoms": 33, "of_which_a_hole_counts_in_the_mean": 1, "shift_eV": "the zero", "Ga 2p binding energy from the valence edge of Al₀.₂₅Ga₀.₇₅N, less that of gaseous GaCl₃ from the vacuum, eV": {"HSE06": -11.26, "r²SCAN": -10.67, "PBEsol": -10.31}, "standard_deviation_of_their_initial_state_shifts_in_PBEsol_eV": 0.1, "slope_of_the_layer's_initial_state_shifts_along_z_in_PBEsol_eV_per_nm": -0.15, "part of the line that is screening by the other layers, in the continuum model, eV": 0.05}, {"line": "N 1s", "layer": "Al₀.₂₅Ga₀.₇₅N", "inner_atoms": 45, "of_which_a_hole_counts_in_the_mean": 1, "shift_eV": "the zero", "N 1s binding energy from the valence edge of Al₀.₂₅Ga₀.₇₅N, eV": {"HSE06": 394.99, "r²SCAN": 395.46, "PBEsol": 395.95}, "standard_deviation_of_their_initial_state_shifts_in_PBEsol_eV": 0.16, "slope_of_the_layer's_initial_state_shifts_along_z_in_PBEsol_eV_per_nm": -0.15, "part of the line that is screening by the other layers, in the continuum model, eV": 0.05}], "the_same_atoms_in_the_clean_stack": [{"atom": "N74", "place": "5.9 Å into the Al₀.₂₅Ga₀.₇₅N from interface 2", "bonds_angstrom": {"Al79": 1.901, "Ga90": 1.954, "Ga59": 1.957, "Ga87": 1.957}, "iao_charge": -0.91, "N 1s shift, eV": {"HSE06": 0.01, "r²SCAN": 0.02, "PBEsol": 0.02}, "parts_of_PBEsol's_shift_eV": {"initial_state": 0.02, "final_state": 0.0}}, {"atom": "Al53", "place": "3.9 Å into the Al₀.₂₅Ga₀.₇₅N from interface 2", "bonds_angstrom": {"N35": 1.886, "N68": 1.895, "N41": 1.904, "N38": 1.918}, "iao_charge": 1.08, "Al 2p shift, eV": {"HSE06": 0.01, "r²SCAN": 0.01, "PBEsol": 0.01}, "parts_of_PBEsol's_shift_eV": {"initial_state": -0.03, "final_state": 0.04}}, {"atom": "Ga58", "place": "3.9 Å into the Al₀.₂₅Ga₀.₇₅N from interface 2", "bonds_angstrom": {"N41": 1.947, "N44": 1.952, "N73": 1.952, "N42": 1.956}, "iao_charge": 0.84, "Ga 2p shift, eV": {"HSE06": 0.08, "r²SCAN": 0.07, "PBEsol": 0.07}, "parts_of_PBEsol's_shift_eV": {"initial_state": 0.06, "final_state": 0.01}}], "with_the_defect": [{"charge": "+1", "net_spin_moment_mu_B": 0, "Fermi levels at which our DFT code's HSE06 has it lowest of the charges that stayed at the defect, in eV over the valence edge of Al₀.₂₅Ga₀.₇₅N where that layer comes nearest, in a gap of 3.72 eV": [0.0, 2.95], "place": "5.1 Å into the Al₀.₂₅Ga₀.₇₅N from interface 2", "new_bonds_angstrom": {"N14–Ga59": 2.15, "Al30–O166": 2.28, "N74–H267": 1.01}, "broken_bonds_angstrom": {"Ga59–N74": 2.98}, "atoms_with_a_hole": [{"atom": "N74", "which": "bonded to the added H", "place": "6.1 Å into the Al₀.₂₅Ga₀.₇₅N from interface 2", "bonds_angstrom": {"H267": 1.009, "Al79": 1.911, "Ga90": 1.969, "Ga87": 1.972}, "iao_charge": -0.85, "N 1s shift, eV": {"HSE06": 1.35, "r²SCAN": 1.35, "PBEsol": 1.19}, "parts_of_PBEsol's_shift_eV": {"initial_state": 0.81, "final_state": 0.38}, "change_eV": {"HSE06": 1.34, "r²SCAN": 1.34, "PBEsol": 1.18}, "parts_of_PBEsol's_change_eV": {"initial_state": 0.79, "final_state": 0.39}, "size_check_eV": -0.01}, {"atom": "Al53", "which": "5.6 Å from the defect's centre", "place": "3.9 Å into the Al₀.₂₅Ga₀.₇₅N from interface 2", "bonds_angstrom": {"N35": 1.89, "N68": 1.891, "N41": 1.906, "N38": 1.923}, "iao_charge": 1.08, "Al 2p shift, eV": {"HSE06": 0.31, "r²SCAN": 0.31, "PBEsol": 0.29}, "parts_of_PBEsol's_shift_eV": {"initial_state": 0.28, "final_state": 0.01}, "change_eV": {"HSE06": 0.3, "r²SCAN": 0.29, "PBEsol": 0.29}, "parts_of_PBEsol's_change_eV": {"initial_state": 0.3, "final_state": -0.01}, "size_check_eV": -0.01}, {"atom": "Ga58", "which": "3.5 Å from the defect's centre", "place": "3.9 Å into the Al₀.₂₅Ga₀.₇₅N from interface 2", "bonds_angstrom": {"N44": 1.948, "N73": 1.948, "N41": 1.95, "N42": 1.965}, "iao_charge": 0.85, "Ga 2p shift, eV": {"HSE06": 0.52, "r²SCAN": 0.49, "PBEsol": 0.49}, "parts_of_PBEsol's_shift_eV": {"initial_state": 0.48, "final_state": 0.01}, "change_eV": {"HSE06": 0.43, "r²SCAN": 0.42, "PBEsol": 0.41}, "parts_of_PBEsol's_change_eV": {"initial_state": 0.42, "final_state": -0.01}, "size_check_eV": 0.0}], "near_atoms_angstrom": {"H267": [0.0, 0.0, 0.0], "N74": [0.15, 0.02, 1.0], "Ga59": [0.28, -0.02, -1.98], "Al79": [-1.17, 1.31, 1.47], "Ga87": [-0.29, -1.84, 1.47], "Ga90": [2.02, 0.49, 1.38], "N34": [-1.12, 1.27, -1.87], "N42": [-0.29, -1.86, -1.9], "N45": [2.09, 0.51, -1.93], "N72": [-2.84, 0.72, 0.79], "N71": [-2.02, -2.27, 0.68], "Ga57": [-2.86, 0.71, -1.18], "N67": [-0.7, 3.01, 0.81], "Al56": [-2.02, -2.31, -1.23], "Ga52": [-0.67, 3.03, -1.12], "N73": [1.07, -3.05, 0.75], "N69": [2.43, 2.28, 0.75], "Ga58": [1.07, -3.08, -1.19], "Al53": [-1.12, -5.33, -1.17]}, "PBEsol's initial-state changes of the near atoms' lines, with no hole, eV": {"N74 1s": 0.79, "Ga59 2p": 1.09, "Al79 2p": 0.38, "Ga87 2p": 0.43, "Ga90 2p": 0.44, "N34 1s": 0.65, "N42 1s": 0.62, "N45 1s": 0.62, "N72 1s": 0.4, "N71 1s": 0.4, "Ga57 2p": 0.44, "N67 1s": 0.39, "Al56 2p": 0.45, "Ga52 2p": 0.42, "N73 1s": 0.4, "N69 1s": 0.4}}, {"charge": "−1", "net_spin_moment_mu_B": 0, "Fermi levels at which our DFT code's HSE06 has it lowest of the charges that stayed at the defect, in eV over the valence edge of Al₀.₂₅Ga₀.₇₅N where that layer comes nearest, in a gap of 3.72 eV": [2.95, 3.72], "place": "4.5 Å into the Al₀.₂₅Ga₀.₇₅N from interface 2", "new_bonds_angstrom": {"Al53–H267": 1.73, "Al56–H267": 1.77, "Ga58–H267": 1.88}, "atoms_with_a_hole": [{"atom": "N74", "which": "3.9 Å from the defect's centre", "place": "5.9 Å into the Al₀.₂₅Ga₀.₇₅N from interface 2", "bonds_angstrom": {"Al79": 1.898, "Ga90": 1.949, "Ga87": 1.965, "Ga59": 1.97}, "iao_charge": -0.91, "N 1s shift, eV": {"HSE06": -0.34, "r²SCAN": -0.33, "PBEsol": -0.32}, "parts_of_PBEsol's_shift_eV": {"initial_state": -0.32, "final_state": 0.0}, "change_eV": {"HSE06": -0.36, "r²SCAN": -0.35, "PBEsol": -0.33}, "parts_of_PBEsol's_change_eV": {"initial_state": -0.34, "final_state": 0.01}, "size_check_eV": 0.01}, {"atom": "Al53", "which": "bonded to the added H", "place": "4.0 Å into the Al₀.₂₅Ga₀.₇₅N from interface 2", "bonds_angstrom": {"H267": 1.731, "N68": 1.931, "N41": 1.94, "N38": 1.944, "N35": 1.974}, "iao_charge": 1.03, "Al 2p shift, eV": {"HSE06": -0.73, "r²SCAN": -0.71, "PBEsol": -0.72}, "parts_of_PBEsol's_shift_eV": {"initial_state": -0.68, "final_state": -0.04}, "change_eV": {"HSE06": -0.74, "r²SCAN": -0.73, "PBEsol": -0.73}, "parts_of_PBEsol's_change_eV": {"initial_state": -0.66, "final_state": -0.07}, "size_check_eV": 0.01}, {"atom": "Ga58", "which": "bonded to the added H", "place": "3.9 Å into the Al₀.₂₅Ga₀.₇₅N from interface 2", "bonds_angstrom": {"H267": 1.878, "N41": 1.966, "N42": 1.973, "N73": 1.982, "N44": 2.025}, "iao_charge": 0.82, "Ga 2p shift, eV": {"HSE06": -0.63, "r²SCAN": -0.64, "PBEsol": -0.62}, "parts_of_PBEsol's_shift_eV": {"initial_state": -0.66, "final_state": 0.04}, "change_eV": {"HSE06": -0.71, "r²SCAN": -0.72, "PBEsol": -0.7}, "parts_of_PBEsol's_change_eV": {"initial_state": -0.72, "final_state": 0.02}, "size_check_eV": 0.0}], "near_atoms_angstrom": {"H267": [0.0, 0.0, 0.0], "Al53": [-0.36, -1.59, -0.58], "Al56": [-1.18, 1.15, -0.63], "Ga58": [1.7, 0.48, -0.64], "N68": [-0.4, -1.79, 1.34], "N71": [-1.33, 1.33, 1.3], "N38": [-1.8, -0.53, -1.35], "N42": [0.47, 1.85, -1.35], "N73": [1.84, 0.53, 1.34], "N41": [1.38, -1.31, -1.38], "Ga83": [-1.69, -0.47, 1.96], "Ga87": [0.46, 1.78, 1.95], "Ga86": [1.36, -1.25, 1.97], "Al50": [-3.47, -0.98, -0.65], "Al23": [-1.71, -0.55, -3.2], "N35": [-0.78, -3.45, -1.1], "Ga55": [2.69, -2.51, -0.64], "N74": [0.91, 3.58, 1.33]}, "PBEsol's initial-state changes of the near atoms' lines, with no hole, eV": {"Al53 2p": -0.66, "Al56 2p": -0.61, "Ga58 2p": -0.72, "N68 1s": -0.55, "N71 1s": -0.57, "N38 1s": -0.89, "N42 1s": -0.76, "N73 1s": -0.51, "N41 1s": -0.75, "Ga83 2p": -0.39, "Ga87 2p": -0.38, "Ga86 2p": -0.38, "Al50 2p": -0.56, "Al23 2p": -0.58, "N35 1s": -0.44, "Ga55 2p": -0.48}}], "agreement_of_the_functionals_on_the_changes": {"margin": 0.1, "all methods": {"on_each_atom's_sign": {"agree": 6, "disagree": 0}, "on_each_pair's_order": {"agree": 14, "disagree": 0, "too_close_to_tell": 1}}, "r²SCAN against HSE06": {"on_each_atom's_sign": {"agree": 6, "disagree": 0}, "on_each_pair's_order": {"agree": 14, "disagree": 0, "too_close_to_tell": 1}, "mean_difference": -0.00167, "mean_absolute_difference_as_percent_of_the_mean_size": 1.3, "mean_absolute_difference_in_changes_between_atoms_as_percent_of_their_mean_size": 1.2}, "PBEsol against HSE06": {"on_each_atom's_sign": {"agree": 6, "disagree": 0}, "on_each_pair's_order": {"agree": 14, "disagree": 0, "too_close_to_tell": 1}, "mean_difference": -0.0233, "mean_absolute_difference_as_percent_of_the_mean_size": 6.2, "mean_absolute_difference_in_changes_between_atoms_as_percent_of_their_mean_size": 7.3}}, "median minutes for one hole on 32 CPUs, with each functional starting from the last one's orbitals": {"PBEsol": 4.1, "r²SCAN": 4.4, "HSE06": 40.1}, "run_times": ["single points of the ground state in VASP, in PBEsol, then r²SCAN, then HSE06, 3 runs (266 to 267 atoms): 2,783 to 4,295 s each on 32 vCPUs (AMD EPYC).", "single points with a core hole in VASP, in PBEsol, then r²SCAN, then HSE06, 11 runs (266 to 267 atoms): 2,367 to 3,815 s each on 32 vCPUs (AMD EPYC, Intel Xeon)."]}